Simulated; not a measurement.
{"formula": "Hf2ON2", "space_group": "P1", "property": "point defect", "of": {"defect": "Al on Hf's site", "site": ["Hf", "1a", 0.3003, 0.0375, 0.7523]}, "method": {"name": "DD-RSH-CAM supercell at one k-point, with the atoms held where r²SCAN left them after a search in PBEsol, and corrected for its size", "program": "VASP 6.6.1, with our DFT code for the band gap and the permittivities, and pydefect 0.10.1 for the correction", "known_error": "Four deep acceptors' levels were 0.4 to 1.2 eV deeper than measured."}, "notes": ["Charges from +1 to −1 were calculated, in a supercell of 80 atoms whose images lie 10.0 Å apart. There, at one mean-value k-point, away from Γ, VASP relaxed eleven defect structures with PBEsol, and then, with r²SCAN, the best at each charge that the defect held. A relaxation stops, often at its first step in the second functional, once it is predicted to gain under 4 meV more in the first or 8 meV in the second, and that gain is counted. One that runs out of steps may have up to 50 meV left. The size correction (after Kumagai and Oba) uses a static permittivity of 24 to 26 by axis. Of three sites it is on the one that is lowest at a charge of −1, by 0.09 and 0.44 eV in PBEsol. Its other charges were started only there, and on another site its levels may differ. Of the 16 sites that Hf has, only three were calculated.", "Only the nearest neighbours are listed, so longer bonds may be left out.", "The remaining notes are on the crystal's structure and ground state.", "The gap in r²SCAN is typically 20 to 30% too narrow, by our tests."], "caution": "Some of these results are doubtful; see the notes after them.", "values": {"host_band_gap_eV": 3.54, "stable_charges": [0, -1], "further_charges_may_be_stable": true, "transition_levels": [{"charges": "0/-1", "above_valence_band_eV": 0.77, "below_conduction_band_eV": 2.77}]}, "structure": {"cell": {"a": 8.684, "b": 8.703, "c": 8.708, "alpha": 109.33, "beta": 109.51, "gamma": 109.39}, "sites": [["Hf", "1a", 0, 0, 0], ["Hf", "1a", 0.0101, 0.5, 0.5016], ["Hf", "1a", 0.036, 0.2511, 0.7815], ["Hf", "1a", 0.2265, 0.4716, 0.2614], ["Hf", "1a", 0.2621, 0.2144, 0.4668], ["Hf", "1a", 0.2725, 0.7152, 0.9689], ["Hf", "1a", 0.3003, 0.0375, 0.7523], ["Hf", "1a", 0.4831, 0.7432, 0.7117], ["Hf", "1a", 0.5101, 0.001, 0.4894], ["Hf", "1a", 0.5303, 0.5073, 0.0077], ["Hf", "1a", 0.5488, 0.2533, 0.2856], ["Hf", "1a", 0.7275, 0.9585, 0.2493], ["Hf", "1a", 0.7551, 0.7825, 0.5299], ["Hf", "1a", 0.7696, 0.2968, 0.0369], ["Hf", "1a", 0.7929, 0.5306, 0.7409], ["Hf", "1a", 0.9803, 0.7546, 0.2206], ["O", "1a", 0.0552, 0.9895, 0.766], ["O", "1a", 0.0639, 0.7807, 0.0134], ["O", "1a", 0.2375, 0.7772, 0.7392], ["O", "1a", 0.2675, 0.2704, 0.7287], ["O", "1a", 0.2849, 0.238, 0.2262], ["O", "1a", 0.2885, 0.5127, 0.0482], ["O", "1a", 0.5558, 0.0291, 0.7769], ["O", "1a", 0.7884, 0.2304, 0.2672], ["N", "1a", 0.0089, 0.4627, 0.7349], ["N", "1a", 0.024, 0.5448, 0.2754], ["N", "1a", 0.2409, 0.9575, 0.475], ["N", "1a", 0.2532, 0.4657, 0.5156], ["N", "1a", 0.4645, 0.9669, 0.2257], ["N", "1a", 0.4765, 0.727, 0.45], ["N", "1a", 0.5003, 0.2602, 0.0321], ["N", "1a", 0.5177, 0.7343, 0.9622], ["N", "1a", 0.5436, 0.2743, 0.5446], ["N", "1a", 0.7433, 0.4907, 0.9544], ["N", "1a", 0.7447, 0.7663, 0.7746], ["N", "1a", 0.7518, 0.7271, 0.2706], ["N", "1a", 0.7752, 0.5336, 0.4843], ["N", "1a", 0.7886, 0.047, 0.5361], ["N", "1a", 0.9653, 0.2254, 0.984], ["N", "1a", 0.9786, 0.0157, 0.2351]], "relaxed_in": "r²SCAN", "starting_structure": "a calculated one from the Materials Project"}, "ground_state": {"method": "r²SCAN", "program": "our DFT code", "energy_above_hull_meV_per_atom": 6, "magnetic_order": "none"}, "notes_on_the_results": {"notes": ["VASP then ran DD-RSH-CAM on two of the defect's structures and on the perfect cell, with the atoms held. Those are the states that were stable in r²SCAN or might become so, and the hybrid hasn't tested any other charge. The valence-band top is the perfect cell's highest level, moved by r²SCAN's step from its k-point to the true top, and the gap of 3.5 eV is DD-RSH-CAM's by our DFT code. These values leave out spin–orbit coupling, which hardly changes the ground state's gap. DD-RSH-CAM's share of exact exchange falls from 100% at short range to 15% at long range, which is the inverse of the crystal's electronic permittivity, and is half way between at 0.3 Å. Where a band edge is made of d levels whose shell isn't full, DD-RSH-CAM's gap can be far too wide: by 1 to 3 eV in the monoxides from MnO to NiO (Liu et al., 2020, J. Phys.: Condens. Matter 32, 015502). In our tests it is 0.7 eV too wide in TiO₂, whose shell is empty, and in LiCoO₂, whose cobalt has no moment, it is 6.5 eV where HSE06 gives 4.2.", "As the Fermi level rises through the gap, the defect's charge goes from 0 to −1. (0/−1) lies 0.77 eV above the valence-band top and 2.77 eV below the conduction-band bottom. No positive state was found to be stable in the gap (but no starting structure put a second hole into the first one's distortion).", "Counting from the valence-band top, the study from r²SCAN's energies, in HSE06's gap of 3.2 eV, has (0/−1) at 0.44 eV. That puts (0/−1) 2.72 eV below HSE06's conduction-band bottom. That study's energy at a charge of 0 isn't plain r²SCAN's, whose self-interaction tends to spread a carrier. The trapped hole's energy is taken from its orbital, as calculated in the same structure without that carrier.", "At a charge of −1, it has 4 O at 1.94 to 2.39 Å and 2 N at 2.01 Å, where Hf had 4 O at 2.08 to 2.20 Å and 2 N at 2.10 to 2.13 Å. At a charge of 0, with one unpaired electron and 58% of the atoms' spin on one N, it has 4 O at 1.92 to 2.36 Å and 2 N at 2.00 Å, where Hf had 4 O at 2.08 to 2.20 Å and 2 N at 2.10 to 2.13 Å.", "At a charge of 0, DD-RSH-CAM leaves a force of 0.8 eV/Å, net of any in the perfect cell, on an atom, so that state might gain up to some tenths of an eV by relaxing. With self-interaction taken out, the study in r²SCAN traps a hole 0.44 eV from the valence-band top, at a charge of 0. Methods can differ by half an eV or more on such a carrier, even on one structure.", "The remaining notes are on the crystal's structure and ground state.", "The crystal lies 6 meV per atom above another structure of this formula, one from the Materials Project in space group P1 too but with its atoms arranged differently."]}, "run_times": {"this_property": ["Our DFT code, r²SCAN DFPT permittivity and Born charges with their ground state (40 atoms, 3×3×3 k-mesh, further k-points of its own for the field's response): 2.6 min on 16 vCPUs (Intel Xeon).", "Our DFT code, RPA@r²SCAN dielectric matrix at one q-point with its ground state (40 atoms, 1 k-point, 2,118 empty bands, 100 eV screening cutoff): 86 s on 16 vCPUs (Intel Xeon).", "Our DFT code, DD-RSH-CAM single point (40 atoms, 3×3×3 k-mesh): 14 min on 32 vCPUs (Intel Xeon).", "Our DFT code, DD-RSH-CAM's screened stand-in single point with band energies (40 atoms, 3×3×3 k-mesh, bands at 3 k-points): 17 min on 32 vCPUs (Intel Xeon).", "Our DFT code, r²SCAN single point (40 atoms, 3×3×3 k-mesh): 17 s on 16 vCPUs (AMD EPYC).", "Our DFT code, HSE06 single point with band energies (40 atoms, 3×3×3 k-mesh, bands at 3 k-points): 11 min on 32 vCPUs (Intel Xeon).", "Our DFT code, r²SCAN single point with band energies (40 atoms, 48 k-points, bands at 4 k-points): 1.7 min on 16 vCPUs (Intel Xeon).", "Our DFT code, r²SCAN DFPT Γ-point phonons, permittivity and Born charges with their ground state (40 atoms, 3×3×3 k-mesh, further k-points of its own for the field's response): 9.5 min on 16 vCPUs (AMD EPYC).", "pydefect, finite-size charge corrections, 19 runs: 1 to 4 s each on 4 vCPUs, summing to 48 s.", "Its runs, timed or not, include those on the perfect crystal, and the semilocal search for the defect's structures."]}}